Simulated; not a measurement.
{"formula": "LaYRu", "space_group": "P-62m", "property": "orbital make-up of the electronic states", "method": {"name": "r²SCAN, with Löwdin's projections of the states", "program": "our DFT code", "known_error": "In our tests on 61 crystals, our DFT code and VASP agreed within 0.05 eV on a centre and 1 point on a share nine times in ten, but another choice of orbitals often changes a share by 10 to 60% of itself, and typically moves a centre by 0.1 eV, or by 0.3 for an early metal's d and 0.7 for a metal's p."}, "notes": ["Our DFT code projects the states on free atoms' orbitals, made orthogonal by Löwdin's method, and our own script averages over energy, so counts and shares are approximate.", "A shell's centre is the mean energy of the middle 80% of its filled states, over all its element's atoms, and its marks are the means around their 10% and 90% points. Its count includes its share of the bonds, so a formally empty shell has one too.", "Energies are from the Fermi level, and states are counted down to −12 eV, or −17 for La 5d and Y 4d. A shell may have gaps between its marks, so its centre is a mean and needn't be a level. Weight in a distant band can pull a mark far out, and the centre too.", "Densities of states are of both spins, and are converged to about 5%, except beside narrow peaks and in dips. Those at the Fermi level are averaged over about 0.1 eV, so beside a steep edge they take in its tail.", "The rest of the states lies in shells that aren't named, such as most elements' outer s, or in no orbital, as between the atoms. Most metals' empty p shells aren't projected on, so their neighbours' counts and shares take in part of that weight.", "The d shells of La and Y are wide enough to take in part of the neighbours' states, so their weight in the filled states and at the Fermi level can be too high.", "The f shell of La is empty in the free atom, so its count is mixed in from other states, and its weight in the filled states and at the Fermi level depends much on the projection."], "structure": {"cell": {"a": 7.686, "c": 4.494}, "sites": [["La", "3f", 0.4146, 0, 0], ["Y", "3g", 0.7445, 0, 0.5], ["Ru", "1a", 0, 0, 0], ["Ru", "2d", "1/3", "2/3", 0.5]], "relaxed_in": "r²SCAN", "starting_structure": "a calculated one from the Alexandria database"}, "values": {"filled_shells": {"La 5d": {"electrons_per_atom": 2.1, "centre_eV": -1.95, "lower_mark_eV": -2.9, "upper_mark_eV": -0.5}, "La 4f": {"electrons_per_atom": 0.2, "centre_eV": -1.49, "lower_mark_eV": -2.3, "upper_mark_eV": -0.4}, "Y 4d": {"electrons_per_atom": 1.9, "centre_eV": -1.89, "lower_mark_eV": -2.9, "upper_mark_eV": -0.5}, "Ru 4d": {"electrons_per_atom": 7.5, "centre_eV": -1.83, "lower_mark_eV": -2.6, "upper_mark_eV": -1.1}}, "states_at_the_fermi_level_per_eV_per_atom": 0.71, "mean_states_per_eV_per_atom_in_ranges_from_the_fermi_level": {"−1.5 to 0 eV": 0.84, "−0.3 to 0 eV": 0.41, "0 to 0.3 eV": 1.17, "0 to 1.5 eV": 1.29}, "shares_at_the_fermi_level_percent": {"La 5d": 38, "Y 4d": 30, "Ru 4d": 15, "La 4f": 3, "the rest": 14}, "states_at_the_fermi_level_per_eV_per_atom_of_its_element": {"La 5d": 0.8, "La 4f": 0.069, "Y 4d": 0.64, "Ru 4d": 0.31}}, "ground_state": {"method": "r²SCAN", "program": "our DFT code", "energy_above_hull_meV_per_atom": 109, "magnetic_order": "none"}, "notes_on_the_results": {"notes": ["Within 1.5 eV of the Fermi level the density of states, per eV and atom and averaged over about 0.1 eV, is highest (2.90) at the lower end of that range. Within 1.5 eV of the Fermi level it is lowest (0.37) at −0.15 eV."]}, "run_times": {"this_property": ["Our DFT code, r²SCAN single point with density of states (9 atoms, 288 k-points, 1,500-point k-mesh for the density of states): 28 s on 16 vCPUs (Intel Xeon)."]}}